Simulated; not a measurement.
{"formula": "MgZnSn2As4", "space_group": "I-4", "property": "surface energy and band edges", "of": {"face": "(1 0 1)", "terminations": ["As, with Zn at 0.63 Å, As at 1.25 Å and Sn at 1.96 Å beneath it as cut", "Mg, with As at 0.58 Å beneath it as cut"]}, "method": {"name": "r²SCAN+rVV10 on a slab, with HSE06 for the band edges that are marked so", "program": "dft", "known_error": "We haven't tested such a face's values against measurement."}, "notes": ["The surface stress is rough: in our test on one face of a metal, it went from 0.8 to 1.9 N/m with the mesh and the thickness.", "The cut breaks 5.1 Mg–As (2.59 Å), 2.5 Sn–As (2.62 Å) and 2.5 Zn–As (2.47 Å) bonds per nm², for the two new faces together.", "The slab's two sides differ, so its energy and stress are their means, and any pair of numbers is in the order of the terminations.", "The slab is bare and stoichiometric. A learned potential (PET-OMat) chose its cut and starting positions, from which r²SCAN+rVV10 relaxed it, with its middle held. A reconstruction may have been missed.", "The values leave out spin–orbit coupling."], "caution": "Some of these results are doubtful; see the notes after them.", "structure": {"cell": {"a": 5.942, "c": 11.848}, "sites": [["Mg", "2a", 0, 0, 0], ["Zn", "2c", 0, 0.5, 0.25], ["Sn", "2b", 0, 0, 0.5], ["Sn", "2d", 0, 0.5, 0.75], ["As", "8g", 0.2376, 0.2593, 0.1288]], "relaxed_in": "r²SCAN+rVV10", "starting_structure": "a calculated one from the Open Quantum Materials Database", "slab": {"atoms": 32, "thickness_A": 21.2, "surface_cell": {"a": 5.94, "b": 7.26, "gamma": 114.1}}}, "values": {"mean_surface_energy_J_per_m2": 0.96, "ionisation_energy_eV": null, "electron_affinity_eV": null, "mean_tensile_surface_stress_averaged_over_directions_N_per_m": 1.2, "outer_atoms_move_out_from_slab_middle_A": [{"As": -0.07}, {"Mg": -0.74}]}, "ground_state": {"method": "r²SCAN+rVV10", "program": "dft", "energy_above_hull_meV_per_atom": 8, "magnetic_order": "none"}, "notes_on_the_results": {"notes": ["Once relaxed, the slab seems to have an electric field inside, which tilts its levels from one face to the other. So its levels are unreliable, and aren't given as values.", "Relaxing forms new As–As bonds of 2.57 Å.", "It moves As atoms by up to 1.2 Å, so the values are of a face that has rearranged, and may no longer end as it was cut.", "The slab has no gap, because its faces have states of their own or charge passes between them. Moments or a larger reconstruction could open a gap and lower the energy.", "Another cut of this face gives 0.91 J/m², as the mean of its two sides.", "Another cut of this face gives 0.86 J/m², as the mean of its two sides.", "The remaining notes are on the crystal's structure and ground state.", "At its size, the gap in r²SCAN+rVV10 is typically 20 to 40% too narrow, by our tests, and can be under half the real one."]}, "run_times": {"this_property": ["The learned potential PET-OMat, first guess at the structure, which DFT may not use (8 atoms): 9 s on 4 vCPUs (Intel Xeon).", "The learned potential PET-OMat, screening and relaxations of candidate slabs, 3 runs (at most 128 atoms): from 44 s (1 face) to 4.1 min (14 faces) on 16 vCPUs (AMD EPYC), summing to 6.1 min.", "r²SCAN+rVV10 single point, 28 runs: from 19 s (24 atoms, 9 k-points, cell with vacuum) to 5.7 min (64 atoms, 40 k-points, cell with vacuum) on 16 vCPUs (AMD EPYC), summing to 42 min.", "r²SCAN+rVV10 single point, 3 runs: from 10 s (8 atoms, 128 k-points) to 37 s (16 atoms, 90 k-points) on 4 vCPUs, summing to 74 s.", "r²SCAN+rVV10 relaxation in a fixed cell, 10 runs (cell with vacuum): from 42 s (24 atoms, 16 k-points, 6 steps) to 5.6 min (64 atoms, 20 k-points, 8 steps) on 16 vCPUs, summing to 20 min.", "r²SCAN+rVV10 relaxation in a fixed cell, 2 runs (48 atoms, cell with vacuum): 7 s (8 k-points, 7 steps) and 8 s (20 k-points, 5 steps) on one H100 GPU.", "r²SCAN+rVV10 single point with band energies, 3 runs (cell with vacuum): from 80 s (40 atoms, 16 k-points, bands at 20 k-points) to 3.9 min (64 atoms, 15 k-points, bands at 22 k-points) on 16 vCPUs (AMD EPYC), summing to 8.4 min.", "r²SCAN+rVV10 single point with band energies, 2 runs (8 atoms, bands at 1 k-point): 10 s (75 k-points) and 24 s (5×5×5 k-mesh) on 4 vCPUs.", "HSE06 single point with band energies (8 atoms, 75 k-points, bands at 1 k-point): 38 s on 16 vCPUs (Intel Xeon).", "HSE06 single point, 3 runs (cell with vacuum): from 9.0 min (24 atoms, 9 k-points) to 2.6 h (48 atoms, 6 k-points) on 16 vCPUs, summing to 2.9 h.", "HSE06 single point, 2 runs (48 atoms, 6 k-points, cell with vacuum): 34 to 38 min each on 32 vCPUs (AMD EPYC).", "Together these used 107 vCPU-hours and 15 s of an H100.", "These runs were for 5 cuts of its faces together."]}}